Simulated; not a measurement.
{"formula": "Pb5I2F8", "space_group": "R3m", "property": "electric field gradients and quadrupole couplings", "method": {"name": "r²SCAN+rVV10", "program": "dft", "known_error": "In our tests on 74 crystals, 83 quadrupole couplings of various elements lay typically 10% from the measured ones, and within 25% four times in five, though small ones can be far off."}, "notes": ["The gradients are for atoms at rest. Vzz is the tensor's principal value of largest size. A coupling is the size of eQVzz/h, for the isotope's tabulated quadrupole moment Q (Stone, IAEA, INDC(NDS)-0833, 2021). A site's number counts its element's sites in the structure's order.", "Spin–orbit coupling is left out, which can move the gradients at and beside Pb and I. In our tests it moved some heavy elements' by next to nothing, and Bi's in Bi₂Se₃ by over half.", "The remaining notes are on the crystal's structure and ground state.", "Without spin–orbit coupling, the gap in r²SCAN+rVV10 of a halide of Tl or Pb is typically about 10% too narrow.", "With spin–orbit coupling a gap in r²SCAN+rVV10 is usually too narrow, so it needn't be nearer the real one than the gap without."], "caution": "The crystal's structure or ground state is in some doubt; see the notes after the results.", "values": {"sites": {"Pb1": {"Vzz_1e21_V_per_m2": -22.8, "asymmetry": 0.0}, "Pb2": {"Vzz_1e21_V_per_m2": -3.96, "asymmetry": 0.0}, "Pb3": {"Vzz_1e21_V_per_m2": 2.7, "asymmetry": 0.0}, "Pb4": {"Vzz_1e21_V_per_m2": -1.31, "asymmetry": 0.0}, "Pb5": {"Vzz_1e21_V_per_m2": -2.72, "asymmetry": 0.0}, "I1": {"Vzz_1e21_V_per_m2": 14.5, "asymmetry": 0.0, "Vzz_axis": "along c", "isotope": "127I", "quadrupole_coupling_size_MHz": 242, "highest_NQR_line_MHz": 72.5}, "I2": {"Vzz_1e21_V_per_m2": 9.35, "asymmetry": 0.0, "Vzz_axis": "along c", "isotope": "127I", "quadrupole_coupling_size_MHz": 156, "highest_NQR_line_MHz": 46.7}, "F1": {"Vzz_1e21_V_per_m2": 1.13, "asymmetry": 0.0}, "F2": {"Vzz_1e21_V_per_m2": 0.87, "asymmetry": 0.0}, "F3": {"Vzz_1e21_V_per_m2": -3.76, "asymmetry": 0.0}, "F4": {"Vzz_1e21_V_per_m2": -0.44, "asymmetry": 0.0}, "F5": {"Vzz_1e21_V_per_m2": 1.34, "asymmetry": 0.0}, "F6": {"Vzz_1e21_V_per_m2": -0.067, "asymmetry": 0.0}, "F7": {"Vzz_1e21_V_per_m2": -0.87, "asymmetry": 0.0}, "F8": {"Vzz_1e21_V_per_m2": 2.95, "asymmetry": 0.0}}}, "structure": {"cell": {"a": 4.266, "c": 56.711}, "sites": [["Pb", "3a", 0, 0, 0], ["Pb", "3a", 0, 0, 0.0868], ["Pb", "3a", 0, 0, 0.2721], ["Pb", "3a", 0, 0, 0.4694], ["Pb", "3a", 0, 0, 0.5562], ["I", "3a", 0, 0, 0.7072], ["I", "3a", 0, 0, 0.8431], ["F", "3a", 0, 0, 0.1287], ["F", "3a", 0, 0, 0.2283], ["F", "3a", 0, 0, 0.3233], ["F", "3a", 0, 0, 0.4242], ["F", "3a", 0, 0, 0.5985], ["F", "3a", 0, 0, 0.7753], ["F", "3a", 0, 0, 0.9096], ["F", "3a", 0, 0, 0.9601]], "relaxed_in": "r²SCAN+rVV10", "starting_structure": "a calculated one from the Materials Project"}, "ground_state": {"method": "r²SCAN+rVV10", "program": "dft", "energy_above_hull_meV_per_atom": 48, "magnetic_order": "none"}, "notes_on_the_results": {"notes": ["By Löwdin's projections, I1's p orbital along the axis of Vzz holds 1.71 electrons, and the two across it 1.81 each on average; I2's p orbital along the axis of Vzz holds 1.72 electrons, and the two across it 1.80 each on average. These counts move charge from anions to cations, so they compare only between sites with like neighbours, and to about 0.03 electron. In our tests an imbalance of under 0.2 electron followed the gradient poorly.", "We haven't compared a gradient at Pb1, Pb2, Pb3, Pb4 and Pb5 with measurement, so the known error doesn't cover it.", "The remaining notes are on the crystal's structure and ground state.", "The crystal's strongest bonds, judged by their lengths, formed layers before its relaxation, and now form a three-dimensional network."]}, "run_times": {"this_property": ["r²SCAN+rVV10 single point with electric field gradients (15 atoms, 169 k-points): 32 s on 4 vCPUs (AMD EPYC).", "r²SCAN+rVV10 single point (15 atoms, 169 k-points): 40 s on 4 vCPUs (AMD EPYC).", "Together these used 4.8 vCPU-minutes."]}}